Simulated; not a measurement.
{"film": "amorphous In–Ga–Zn oxide (In:Ga:Zn = 1:1:2)", "defect": "two H in an oxygen vacancy", "method": "Plane-wave PAW DFT in VASP 6.6.1, with the potentials In_d, Ga_d_GW, Zn, O and H, at 450 eV, in a periodic amorphous cell of about 72 metal atoms, made self-consistent at the one k-point (¼, ¼, ¼). Each run begins with a rough one in PBEsol, which in a charged cell gives a BRMIX warning, as it starts from neutral atoms. Every run is a single point at a structure that r²SCAN relaxed in our DFT code, in a cell that a learned potential had quenched. A defect's structure is a minimum from a search about one site. It needn't be the lowest there, nor its charge the stable one. The cell has one defect for about 100 O, and a uniform background cancels any charge. Its O are matched to the perfect film's by the least movement, which also names any vacant site, and a distance from the defect is from the nearest of that site and its H. r²SCAN and LAK are meta-GGAs, and HSE06 is a screened hybrid. A shift is a core electron's binding energy, as XPS sees it, less its element's mean in the perfect cell. An initial-state shift has no hole, and is that of the depth of r²SCAN's 1s level, for the metals too. A shift with the hole comes from the cost in total energy of taking an electron from one atom's O 1s, In 3d, Ga 2p or Zn 2p shell and out of the cell, while the valence electrons relax, without spin, and the atoms and the other core electrons are held. That cost less the 1s level's depth is set against its mean over eight O, or two atoms of that metal, drawn at random from the perfect cell, and the difference is added to the initial-state shift. A defect's cell is aligned with the perfect one on the levels of the half of the atoms that lie furthest from the defect. The atoms described are any hydroxyl's O, the nearest metal to any H on metal and, where electrons are trapped, the nearby metal or pair of metals whose spheres gain most s electrons in r²SCAN. Beside an H, those must also match the metals that hold the electrons in our DFT code. If that leaves no O or no metal, the most changed one is added, which is that within 4 Å whose 1s level the defect moves most, up or down. In, Ga and Zn count as bonded to O within 2.65, 2.35 and 2.5 Å, and to H within 2.45, 2.2 and 2.25, and H to O within 1.3.", "film's_making": "The film is modelled by 8 cubic, periodic and stoichiometric cells of 162 atoms, with no surface and no hydrogen of their own. A learned potential cooled each from a melt, at 30 K/ps from 1,900 to 700 K, at no pressure. Most compositions were cooled more slowly, but those like this one then tend to crystallise. r²SCAN relaxed the cells to zero pressure, though a cube keeps a shear stress of about 1 GPa, and aged them: it put a vacancy (neutral, and +2) or a proton at each O, or a hydride beside each metal atom, relaxed, undid that and relaxed again, and kept any form that was over 0.04 eV lower with no O–O or metal–metal bond. A wider search can still find lower ones. A sputtered or ALD film isn't made so, and its structure may differ.", "known_errors": "An initial-state shift can have the wrong sign beside a defect: in our first 450 or so defects, r²SCAN's hole added 0.4 to 1.0 eV at a hydroxyl, and took 0.3 to 1.0 eV from a metal with trapped electrons, 0.2 ± 0.1 from a hydride's metal and 0.1 ± 0.2 from an O beside a vacancy. Beside a charged defect that was alone, with no free carriers, the shifts would be roughly 0.2 eV higher for each positive charge and lower for each negative one, which can be 100% of them, and that isn't added. The few drawn atoms leave the zero of the shifts with a hole unsure by about 0.04 eV, or 8% of a shift of 0.5 eV. In five defects' cells, a cutoff of 600 eV or four k-points moved r²SCAN's shifts by at most 0.01 eV, or 2% of their mean size. Between gases, such shifts were within about 5% of those of PySCF with all electrons, though each metal had only two or three gases. No larger cell was tried, and no second code has repeated a film.", "lab_check": "Against hydroxyls' measured O 1s shifts in eight crystalline hydroxides and oxyhydroxides, r²SCAN's were 14% (0.16 eV) off on average, mostly too small, which passes our bar of 25%. LAK's and HSE06's were 12% off. In amorphous InGaZnO₄, ZnGa₂O₄ and ZnAl₂O₄, seven separations of O 1s from a metal's line, less the same in that metal's own oxide, were 92% (0.23 eV) off in r²SCAN, which misses that bar, though the sources themselves scatter by 0.1 to 0.3 eV. The shifts of metal–metal bonds in GaSe and InSe had the right sign and were 33% too small, but are too few for a test. No shift at a vacancy or a hydride was checked.", "series": "XPS shifts: pairs of H in oxygen vacancies in amorphous In–Ga–Zn oxide (In:Ga:Zn = 1:1:2)", "cell": {"name": "cell 5, site 81", "atoms_with_no_defect": "In18 Ga18 Zn36 O90", "side_Å": 12.83, "film's_density_g/cm³": 5.67}, "charge": "+2", "hydrogen_is": "one H on metal and a hydroxyl", "metals_about_the_vacant_site_in_the_perfect_film": "InGaZn2", "atoms_within_4_Å_of_the_defect_or_described_below,_by_their_numbers_in_this_cell,_xyz_in_Å": "the vacant site: 0.21 0.20 0.40; H 161: 0.00 0.00 0.00; H 162: -3.30 -0.29 1.07; O 159: -3.15 0.62 0.78; Zn 38: -0.43 -1.62 -0.06; Zn 65: -1.46 0.90 -0.33; In 10: 2.04 0.77 -0.70; O 153: 1.37 2.29 0.65; Ga 18: 0.59 1.74 2.25; Zn 55: -4.83 1.18 -0.29; O 85: -1.08 2.17 1.56; In 8: -2.86 1.96 2.70; Zn 58: -2.71 -3.07 0.99; O 91: 0.86 0.17 3.21; O 72: 0.79 -2.53 -1.20; O 156: -2.11 -2.38 -0.67; O 160: -2.37 0.34 3.82; Zn 54: -3.17 -1.20 -1.76; O 84: 1.23 0.92 -2.57; O 93: -0.89 -2.20 1.85; O 137: -0.88 2.61 -1.27; O 134: -4.89 -0.39 -1.53; O 143: -2.16 0.42 -2.20; O 116: -4.37 -3.23 1.94; Zn 70: -0.93 -1.04 3.38; O 150: 1.91 -2.49 1.66; O 141: -6.38 1.25 0.80; O 77: 3.32 -0.87 -0.88; Zn 42: 2.52 -2.45 -0.16; Zn 56: 2.46 -1.11 2.83; O 115: -4.33 3.17 1.84; Ga 28: 0.33 2.51 -2.68; In 6: -0.44 3.88 0.34; O 101: 6.07 -1.92 0.29; O 107: -4.31 2.90 -1.12", "atoms": [{"line": "O 1s of atom 159", "is": "a hydroxyl's O", "neighbours_(and_how_many_O_each_metal_has)": "Zn at 2.04 Å (4 O), Zn at 2.07 Å (4 O), In at 2.36 Å (5 O); H at 0.966 Å", "from_the_defect_Å": 0.97, "in_the_perfect_film": "Zn at 1.90 Å (4 O), Zn at 1.93 Å (4 O), In at 2.14 Å (5 O)", "moved_from_there_Å": 0.14, "initial-state_shift_in_r²SCAN_eV": 1.23, "of_which_the_change_from_the_perfect_film_eV": 1.99, "shift_with_the_hole_eV": {"r²SCAN": 1.91, "LAK": 2.04, "HSE06": 1.94}}, {"line": "Zn 2p of atom 38", "is": "the nearest metal to an H on metal", "neighbours": "O at 1.90, 1.94 and 2.05 Å; H at 1.68 Å; nearest metal Zn at 2.74 Å", "from_the_defect_Å": 1.68, "in_the_perfect_film": "O at 1.93, 1.94, 1.97 and 2.05 Å; nearest metal Zn at 2.83 Å", "moved_from_there_Å": 0.15, "initial-state_shift_in_r²SCAN_eV": 1.0, "of_which_the_change_from_the_perfect_film_eV": 0.91, "shift_with_the_hole_eV": {"r²SCAN": 0.5, "LAK": 0.46, "HSE06": 0.49}}], "other_atoms_within_4_Å": {"columns": "the atom (and its neighbours), its distance from the defect in Å, its initial-state shift in r²SCAN, and the change in that from the perfect film, in eV", "rows": ["Zn 65 (4 O and 1 H, was 4 O) 1.74 1.26 1.07", "In 10 (4 O and 1 H, was 5 O) 2.21 0.83 0.54", "O 153 (In2GaZn) 2.40 0.83 0.68", "Ga 18 (4 O, was 5 O) 2.43 0.71 0.29", "Zn 55 (4 O) 2.52 -0.14 0.44", "O 85 (In2GaZn) 2.63 0.50 0.66", "In 8 (5 O) 2.81 0.45 0.56", "Zn 58 (4 O) 2.85 0.15 0.18", "O 91 (InGaZn2) 2.88 1.02 0.30", "O 72 (Zn4) 2.91 -0.26 0.12", "O 156 (Zn4) 2.97 0.24 0.20", "O 160 (InGaZn) 2.97 0.07 0.32", "Zn 54 (4 O) 2.98 -0.06 0.14", "O 84 (InGaZn) 2.99 0.38 0.23", "O 93 (GaZn3) 3.01 0.60 0.20", "O 137 (In2GaZn) 3.03 0.67 0.23", "O 134 (In2Zn2) 3.05 0.27 0.14", "O 143 (InZn3) 3.11 -0.12 0.16", "O 116 (InGaZn) 3.25 -0.12 0.04", "Zn 70 (4 O) 3.39 0.40 0.26", "O 150 (GaZn2) 3.42 -0.21 0.03", "O 141 (InZn2) 3.46 -0.57 0.11", "O 77 (In3Zn) 3.52 0.59 0.26", "Zn 42 (4 O) 3.52 -0.33 -0.01", "Zn 56 (4 O) 3.56 -0.12 0.04", "O 115 (In2Zn2) 3.69 0.02 0.21", "Ga 28 (4 O) 3.69 0.16 0.12", "In 6 (6 O) 3.74 0.19 0.34", "O 101 (In2Ga) 3.91 -0.08 0.04", "O 107 (In3Zn) 3.99 0.02 0.25"]}, "initial-state_shifts_in_r²SCAN_of_the_cell's_88_O_other_than_a_hydroxyl's": {"mean_change_from_the_perfect_film_of_the_18_within_4_Å_eV": 0.23, "greatest_eV": {"here": 1.02, "at_the_same_sites_in_the_perfect_film": 0.72}, "number_over_+0.8_eV": {"here": 2, "at_the_same_sites_in_the_perfect_film": 0}}, "rough_addition_to_the_shifts_beside_the_defect_if_it_were_alone,_with_no_background_or_free_carriers,_as_a_point_charge_in_the_film's_calculated_static_permittivity_eV": 0.46, "mean_seconds_for_one_hole_on_16_vCPUs,_with_the_last_two_starting_from_r²SCAN's_orbitals": {"the start in PBEsol": 243, "r²SCAN": 406, "LAK": 457, "HSE06": 2631}, "run_times": ["r²SCAN ground state, with core levels and field gradients, in VASP, 2 runs (162 to 163 atoms): 559 to 663 s each on 16 vCPUs (AMD EPYC).", "single points with a core hole in r²SCAN, then LAK, then HSE06, in VASP, 2 runs (163 atoms): 3,306 to 4,173 s each on 16 vCPUs (AMD EPYC).", "LAK ground state, with core levels and field gradients, in VASP (163 atoms): 798 s on 16 vCPUs (AMD EPYC).", "HSE06 ground state, with core levels and field gradients, in VASP (163 atoms): 2,427 s on 16 vCPUs (AMD EPYC)."]}